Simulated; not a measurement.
{"formula": "Pd5Ag4Au", "space_group": "P4/mmm", "property": "Mössbauer parameters", "of": {"nucleus": "197Au"}, "method": {"name": "r²SCAN", "program": "dft", "known_error": "Those of linear gold(I) were 11 to 38% too small, and those of square-planar gold(III) up to 1.9 mm/s off, most of all where the measured one is near zero."}, "notes": ["Spin–orbit coupling is left out, which can move the gradients at and beside Au. In our tests it moved some heavy elements' by next to nothing, and Bi's in Bi₂Se₃ by over half."], "structure": {"cell": {"a": 2.824, "c": 20.099}, "sites": [["Pd", "1a", 0, 0, 0], ["Pd", "2g", 0, 0, 0.1997], ["Pd", "2g", 0, 0, 0.3994], ["Ag", "2h", 0.5, 0.5, 0.0999], ["Ag", "2h", 0.5, 0.5, 0.2996], ["Au", "1d", 0.5, 0.5, 0.5]], "relaxed_in": "r²SCAN", "starting_structure": "a calculated one from the Alexandria database"}, "values": {"sites": {"Au": {"isomer_shift_mm_per_s": null, "quadrupole_splitting_mm_per_s": -0.11, "Vzz_1e21_V_per_m2": -1.05, "asymmetry": 0, "Vzz_axis": "along c"}}}, "ground_state": {"method": "r²SCAN", "program": "dft", "energy_above_hull_meV_per_atom": 20, "magnetic_order": "none"}, "notes_on_the_results": {"notes": ["The parameters are for atoms at rest. Velocities are for the γ ray of 77.3 keV. The splitting has the sign of eQVzz, for the ground level's tabulated quadrupole moment Q of +547 mb (Stone, IAEA, INDC(NDS)-0833, 2021).", "At Au the isomer shift comes out as +0.28 mm/s.", "By Löwdin's projections in the DFT code, Au's d orbitals hold 9.73 electrons, and dxy + dx²−y² − (dxz + dyz)/2 − dz² is −0.01, with z along the axis of Vzz. These counts move charge from anions to cations, so they compare only between sites with like neighbours, and to about 0.03 electron. A positive imbalance makes Vzz more positive, but uneven p orbitals, which aren't counted, often outweigh it.", "The isomer shift is against a source in Pt, from the density at the nucleus by a straight line that is fitted to the measured shifts of 12 sites. It misses those by nearly a fifth of their range, so the shift isn't given as a value."]}, "run_times": {"this_property": ["r²SCAN single point with electric field gradients (10 atoms, 2,646 k-points): 68 s on 4 vCPUs (Intel Xeon).", "r²SCAN single point with electric field gradients on a coarser k-mesh as a check (10 atoms, 1,156 k-points): 42 s on 4 vCPUs (Intel Xeon).", "r²SCAN single point (10 atoms, 576 k-points): 36 s on 4 vCPUs (AMD EPYC).", "Together these used 9.7 vCPU-minutes."]}}